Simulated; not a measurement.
{"formula": "MoPt3", "space_group": "P4/mmm", "property": "orbital make-up of the electronic states", "method": {"name": "r²SCAN, with Löwdin's projections of the states", "program": "our DFT code", "known_error": "In our tests on 61 crystals, our DFT code and VASP agreed within 0.05 eV on a centre and 1 point on a share nine times in ten, but another choice of orbitals often changes a share by 10 to 60% of itself, and typically moves a centre by 0.1 eV, or by 0.3 for an early metal's d and 0.7 for a metal's p."}, "notes": ["Our DFT code projects the states on free atoms' orbitals, made orthogonal by Löwdin's method, and our own script averages over energy, so counts and shares are approximate.", "A shell's centre is the mean energy of the middle 80% of its filled states, over all its element's atoms, and its marks are the means around their 10% and 90% points. Its count includes its share of the bonds, so a formally empty shell has one too.", "Energies are from the Fermi level, and states are counted down to −12 eV, or −17 for Mo 4d. A shell may have gaps between its marks, so its centre is a mean and needn't be a level. Weight in a distant band can pull a mark far out, and the centre too.", "Densities of states are of both spins, and are converged to about 5%, except beside narrow peaks and in dips. Those at the Fermi level are averaged over about 0.1 eV, so beside a steep edge they take in its tail.", "The rest of the states lies in shells that aren't named, such as most elements' outer s, or in no orbital, as between the atoms. Most metals' empty p shells aren't projected on, so their neighbours' counts and shares take in part of that weight.", "These states are calculated without spin–orbit coupling, which would split Pt 5d."], "values": {"filled_shells": {"Mo 4d": {"electrons_per_atom": 5.1, "centre_eV": -3.17, "lower_mark_eV": -6.2, "upper_mark_eV": -0.6}, "Pt 5d": {"electrons_per_atom": 8.9, "centre_eV": -3.68, "lower_mark_eV": -6.2, "upper_mark_eV": -1.0}}, "states_at_the_fermi_level_per_eV_per_atom": 0.73, "mean_states_per_eV_per_atom_in_ranges_from_the_fermi_level": {"−1.5 to 0 eV": 1.01, "−0.3 to 0 eV": 0.78, "0 to 0.3 eV": 0.7, "0 to 1.5 eV": 0.68}, "shares_at_the_fermi_level_percent": {"Pt 5d": 61, "Mo 4d": 31, "the rest": 8}, "states_at_the_fermi_level_per_eV_per_atom_of_its_element": {"Mo 4d": 0.92, "Pt 5d": 0.59}}, "structure": {"cell": {"a": 2.751, "c": 8.04}, "sites": [["Mo", "1a", 0, 0, 0], ["Pt", "1b", 0, 0, 0.5], ["Pt", "2h", 0.5, 0.5, 0.2395]], "relaxed_in": "r²SCAN", "starting_structure": "a calculated one from the Alexandria database"}, "ground_state": {"method": "r²SCAN", "program": "our DFT code", "energy_above_hull_meV_per_atom": 44, "magnetic_order": "none"}, "notes_on_the_results": {"notes": ["Within 1.5 eV of the Fermi level the density of states, per eV and atom and averaged over about 0.1 eV, is highest (1.43) at −0.65 eV. Within 1.5 eV of the Fermi level it is lowest (0.51) at +0.70 eV.", "The remaining notes are on the crystal's structure and ground state.", "Another structure of this formula, one built by analogy with a form of MoNi₃, in space group Pmmn, lies 26 meV per atom below the crystal."]}, "run_times": {"this_property": ["Our DFT code, r²SCAN single point with density of states (4 atoms, 845 k-points, 4,608-point k-mesh for the density of states): 27 s on 4 vCPUs (Intel Xeon)."]}}